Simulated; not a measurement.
{"formula": "AgZn6Al2", "space_group": "C2/m", "property": "plasma frequency and Fermi velocity", "method": {"name": "r²SCAN", "program": "The DFT code and BoltzTraP2 26.3.1", "known_error": "In our tests on 28 metals, its plasma frequencies missed the measured ones by 13% in the median and were mostly too high, most of all in the magnets Fe and FeSn, at 1.7 and 2.6 times the measured."}, "notes": ["BoltzTraP2 interpolated the bands from 1100 irreducible k-points. The sums over the Fermi surface are at 300 K, without spin–orbit coupling. The plasma frequency is Drude's, unscreened. All electrons are taken to have one mean free path λ, which isn't calculated. Correlations that make electrons heavier are left out."], "values": {"plasma_frequency_eV": 6.85, "rms_fermi_velocity_1e5_m_per_s": 12.0, "resistivity_times_mean_free_path_1e-16_ohm_m2": 13.2, "lowest_plasma_frequency_eV": 6.44, "highest_plasma_frequency_eV": 7.28, "resistivity_times_mean_free_path_along_best_axis_1e-16_ohm_m2": 11.9, "resistivity_times_mean_free_path_along_worst_axis_1e-16_ohm_m2": 14.7}, "structure": {"cell": {"a": 6.956, "b": 11.529, "c": 4.135, "beta": 119.18}, "sites": [["Ag", "2a", 0, 0, 0], ["Zn", "4i", 0.3424, 0, 0.6731], ["Zn", "8j", 0.1587, 0.3462, 0.8335], ["Al", "4h", 0, 0.1485, 0.5]], "relaxed_in": "r²SCAN", "starting_structure": "a calculated one from the Alexandria database"}, "ground_state": {"method": "r²SCAN", "program": "dft", "energy_above_hull_meV_per_atom": 45, "magnetic_order": "none"}, "notes_on_the_results": {"notes": ["The plasma frequency is 7.28 eV at 7° from [10−1], 6.80 at 25° from [101] and 6.44 along b, with a root mean square of 6.85. On their own k-mesh, these sums have 0.20 states per eV and atom at the Fermi level.", "The resistivity times λ is 11.9 × 10⁻¹⁶ Ω m² at 14° from [10−1], 13.2 at 18° from [101] and 14.7 along b, with a harmonic mean of 13.2."]}, "run_times": {"this_property": ["r²SCAN single point with band energies, 5 runs (9 atoms, 320 k-points): from 10 s (bands at 151 k-points) to 19 s (bands at 1,100 k-points) on 16 vCPUs (AMD EPYC), summing to 75 s.", "BoltzTraP2, band interpolation and Boltzmann transport, 3 runs (9 atoms, 6 bands): from 12 s (151 irreducible k-points) to 17 s (1,100 irreducible k-points) on 4 vCPUs (AMD EPYC), summing to 41 s.", "Together these used 23 vCPU-minutes."]}}